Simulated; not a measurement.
{"formula": "Rb2AuH3", "space_group": "C2/c", "property": "relaxed structure and formation energy", "method": {"name": "r²SCAN", "program": "dft", "known_error": "On compounds other than oxides and halides in our tests, it missed measured formation enthalpies by 0.06 eV per atom and volumes by 1.6% on average. Its competing phases and elements may have used any of our builds. Put on one zero, their energies agreed within 0.13 meV per atom in nine of ten, but about one magnetic run in fifty ended in another state."}, "notes": ["The values with spin–orbit coupling rest on a further run, with no atom moved. All the others leave it out.", "The hull is built from a list of measured and predicted phases of these elements, in the same method. Most of those were relaxed by a learned potential and then loosely by DFT, which in a few left the potential's cell as it was.", "In our tests the cohesive energies of 22 transition metals missed by 0.4 eV per atom on average, and a compound carries its elements' errors in proportion.", "The formation energy leaves out zero-point energy, which matters with so much hydrogen.", "A label such as H1 counts that element's sites, in the structure's order.", "The formation energy is relative to bcc Rb, fcc Au and H₂ molecules.", "Our list of phases has no other structure of this formula, so none was compared.", "The gap in r²SCAN is typically 20 to 30% too narrow, by our tests."], "structure": {"cell": {"a": 11.166, "b": 7.189, "c": 7.997, "beta": 121.07}, "sites": [["Rb", "8f", 0.1659, 0.1768, 0.1854], ["Au", "4e", 0, 0.5601, 0.25], ["H", "4e", 0, 0.8276, 0.25], ["H", "8f", 0.16, 0.4899, 0.9356]], "relaxed_in": "r²SCAN", "before_relaxation": {"source": "a calculated one from the Alexandria database", "space_group": "C2/c", "cell": {"a": 11.271, "b": 7.064, "c": 7.922, "beta": 119.81}, "sites": [["Rb", "8f", 0.1619, 0.1691, 0.1866], ["Au", "4e", 0, 0.5705, 0.25], ["H", "4e", 0, 0.8401, 0.25], ["H", "8f", 0.1584, 0.4907, 0.9307]]}}, "values": {"formation_energy_eV_per_atom": -0.25, "energy_above_hull_meV_per_atom": 42, "cohesive_energy_eV_per_atom": 2.24, "band_gap_eV": 1.36, "gap_is_direct": false, "least_direct_gap_eV": 1.43, "density_g_per_cm3": 4.48, "volume_Å3_per_atom": 22.91, "magnetic_order": "none", "formation_energy_with_spin_orbit_eV_per_atom": -0.254, "band_gap_with_spin_orbit_eV": 1.34, "least_direct_gap_with_spin_orbit_eV": 1.4, "dimensions_of_bonding": 3, "is_polar": false, "nearest_neighbours_Å": {"Au–H": 1.67, "Rb–H": 2.84}, "neighbours": {"Rb": "6 H at 2.84 to 3.32 Å", "Au": "3 H (2 at 1.67 and 1 at 1.92 Å) [AuH₃, flat, with angles of 102 and 155°]", "H1": "1 Au at 1.92 Å and 4 Rb (2 at 2.98 and 2 at 3.32 Å)", "H2": "1 Au at 1.67 Å and 4 Rb at 2.84 to 3.14 Å"}, "shortest_distances_of_other_pairs_Å": {"Rb–Au": 3.5, "Rb–Rb": 3.94}, "lowest_mixture_of_other_formulas": [{"formula": "RbAuH2", "space_group": "I4/mcm", "share_of_atoms": 0.667, "formation_energy_eV_per_atom": -0.31, "structure_is_from": "our own calculations"}, {"formula": "RbH", "space_group": "Fm-3m", "share_of_atoms": 0.333, "formation_energy_eV_per_atom": -0.257, "structure_is_from": "the Materials Project"}], "energy_above_that_mixture_meV_per_atom": 42}, "notes_on_the_results": {"notes": ["DFT reaches this structure both by itself and after a learned potential has taken the relaxation's first steps. No distortion of lower symmetry was looked for, except any that an order of spins or orbitals brings, so the crystal may be unstable against one.", "No moments survive from a start with parallel spins.", "The band gap is indirect, from the zone-boundary point k = (1, 0, −0.5) to the zone-boundary point k = (1, 0, 0). The least direct gap lies at the zone-boundary point k = (1, 0, 0). Here k is in the reciprocal axes of the conventional cell."]}, "run_times": {"relaxation_and_ground_state": ["The learned potential PET-MAD, first guess at the structure, which DFT may not use (12 atoms): 12 s on 4 vCPUs (AMD EPYC).", "r²SCAN single point, 4 runs (12 atoms): from 9 s (24 k-points) to 37 s (144 k-points) on 4 vCPUs (Intel Xeon), summing to 76 s.", "r²SCAN relaxation (12 atoms, 45 k-points, 10 steps): 22 s on 16 vCPUs (Intel Xeon).", "r²SCAN relaxation (12 atoms, 24 k-points, 5 steps): 15 s on 4 vCPUs (Intel Xeon).", "r²SCAN single point with band energies (12 atoms, 36 k-points, bands at 80 k-points): 7 s on 16 vCPUs (Intel Xeon).", "r²SCAN single point with band energies, 5 runs (12 atoms, 36 k-points): from 12 s (bands at 10 k-points) to 22 s (bands at 30 k-points) on 4 vCPUs (Intel Xeon), summing to 89 s.", "r²SCAN+SOC single point with band energies (12 atoms, 24 k-points, bands at 13 k-points): 17 s on 16 vCPUs (Intel Xeon).", "Together these used 25 vCPU-minutes."]}}